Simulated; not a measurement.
{"formula": "La2Pd2O7", "space_group": "Fd-3m", "property": "elastic stiffness", "method": {"name": "r²SCAN, from the stresses under strains of about 1% with the atoms relaxed, at 0 K", "program": "dft", "known_error": "In our tests of r²SCAN on semiconductors and insulators without moments, the bulk modulus was typically 6% from the measured one (167 crystals), and the shear modulus 4%, mostly too high (57)."}, "notes": ["The constants are the independent ones, in Voigt's notation.", "The first three moduli are a polycrystal's, as Hill's means of Reuss's and Voigt's bounds, and they give the sound speeds and the Debye temperature. The hydrostatic bulk modulus is a single crystal's, in the limit of zero pressure. The minimum conductivity is Cahill's estimate of what vibrations alone would carry in the same solid fully disordered, at high temperature, and isn't the crystal's.", "An elastically stable crystal can still have unstable vibrations."], "caution": "The crystal's structure or ground state is in some doubt; see the notes after the results.", "structure": {"origin_choice": 2, "cell": {"a": 10.509}, "sites": [["La", "16c", 0, 0, 0], ["Pd", "16d", 0.5, 0.5, 0.5], ["O", "8a", 0.125, 0.125, 0.125], ["O", "48f", 0.42, 0.125, 0.125]], "relaxed_in": "r²SCAN", "starting_structure": "a calculated one from the Alexandria database"}, "values": {"bulk_modulus_GPa": 178, "shear_modulus_GPa": 77.7, "young_modulus_GPa": 203, "poisson_ratio": 0.31, "elastically_stable": true, "elastic_constants_GPa": {"C11": 259, "C12": 137, "C44": 91.3}, "density_g_per_cm3": 6.9, "hydrostatic_bulk_modulus_GPa": 178, "bulk_modulus_bounds_GPa": [178, 178], "shear_modulus_bounds_GPa": [76.2, 79.2], "universal_anisotropy_index": 0.2, "bulk_over_shear_modulus": 2.29, "young_moduli_along_x_y_z_GPa": [164, 164, 164], "linear_compressibilities_along_x_y_z_per_TPa": [1.88, 1.88, 1.88], "longitudinal_sound_speed_km_per_s": 6.38, "transverse_sound_speed_km_per_s": 3.36, "mean_sound_speed_km_per_s": 3.75, "debye_temperature_K": 473, "minimum_lattice_thermal_conductivity_W_per_m_K": 1.3}, "ground_state": {"method": "r²SCAN", "program": "dft", "energy_above_hull_meV_per_atom": 0, "magnetic_order": "none"}, "notes_on_the_results": {"notes": ["The remaining notes are on the crystal's structure and ground state.", "In our tests on compounds of Rh, Ir, Pd, Pt or Au with oxygen or a halogen, so narrow a gap in r²SCAN was typically 45 to 65% narrower than HSE06's, which may itself be too wide."]}, "run_times": {"this_property": ["r²SCAN relaxation in a fixed cell for the elastic constants, 2 runs (22 atoms, 6×6×6 k-mesh, 4 steps): 27 to 29 s each on 16 vCPUs (AMD EPYC)."]}}